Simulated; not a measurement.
{"formula": "Fe5Ga", "space_group": "Cmmm", "property": "electric field gradients and quadrupole couplings", "method": {"name": "r²SCAN", "program": "dft", "known_error": "In our tests on 74 crystals, none a known magnet or with a U, 83 quadrupole couplings lay typically 10% from the measured ones, but small ones can be far off, and in four salts with nearly degenerate d orbitals Fe's Mössbauer splittings were mostly 1.6 to 3 times too large."}, "notes": ["The gradients are for atoms at rest. Vzz is the tensor's principal value of largest size. A coupling is the size of eQVzz/h, for the isotope's tabulated quadrupole moment Q (Stone, IAEA, INDC(NDS)-0833, 2021). A site's number counts its element's sites in the structure's order.", "The gradients are those of the magnetic state, whose order, uneven filling of the orbitals or slight distortion can give a site a gradient or an asymmetry that the structure's symmetry forbids. Where it makes a site's atoms differ, the largest is given. An NQR line leaves out the hyperfine field of that order, which would split it.", "The remaining notes are on the crystal's structure and ground state.", "r²SCAN puts the magnetic metals Cr, Fe and Co too low in energy beside many of their compounds, so one that has been made can seem unstable, most of all where that element is among its competing phases.", "r²SCAN can give a metal moments that are too large, or that the real one lacks, and can choose the wrong order."], "caution": "Some of these results are doubtful; see the notes after them.", "structure": {"cell": {"a": 3.978, "b": 11.902, "c": 3.063}, "sites": [["Fe", "2a", 0, 0, 0], ["Fe", "4i", 0, 0.329, 0], ["Fe", "4j", 0, 0.1637, 0.5], ["Ga", "2c", 0.5, 0, 0.5]], "relaxed_in": "r²SCAN", "starting_structure": "a calculated one from the Alexandria database"}, "values": {"sites": {"Fe1": {"Vzz_1e21_V_per_m2": -6.5, "asymmetry": 0.82}, "Fe2": {"Vzz_1e21_V_per_m2": -4.02, "asymmetry": 0.67}, "Fe3": {"Vzz_1e21_V_per_m2": -1.73, "asymmetry": 0.36}, "Ga": {"Vzz_1e21_V_per_m2": 2.99, "asymmetry": 0.46, "Vzz_axis": "along c", "isotope": "69Ga", "quadrupole_coupling_size_MHz": 12.4, "highest_NQR_line_MHz": 6.4}}}, "ground_state": {"method": "r²SCAN", "program": "dft", "energy_above_hull_meV_per_atom": 23, "magnetic_order": "ferromagnetic"}, "notes_on_the_results": {"notes": ["By Löwdin's projections, Ga's p orbital along the axis of Vzz holds 0.87 electrons, and the two across it 1.03 each on average. These counts move charge from anions to cations, so they compare only between sites with like neighbours, and to about 0.03 electron. In our tests an imbalance of under 0.2 electron followed the gradient poorly.", "At Fe1, Fe2 and Fe3, a coarser mesh of k-points may change the gradient by up to a quarter, or by 0.04 × 10²¹ V/m² where it is small.", "Where the asymmetry is near 1, Vzz's sign and axis say little.", "The remaining notes are on the crystal's structure and ground state.", "The crystal lies 23 meV per atom above another structure of this formula, one built by analogy with a form of Fe₄GaAl, in space group C2/m."]}, "run_times": {"this_property": ["r²SCAN single point with electric field gradients, 2 runs (6 atoms, spin-polarised): 42 s (5,400 k-points) and 43 s (2,496 k-points) on 16 vCPUs (AMD EPYC).", "r²SCAN single point (6 atoms, 1,188 k-points, spin-polarised): 73 s on 4 vCPUs (AMD EPYC).", "Together these used 28 vCPU-minutes."]}}